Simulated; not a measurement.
{"formula": "Na2Si3O7·H2O", "space_group": "P2_1/c", "property": "orbital make-up of the electronic states", "method": {"name": "r²SCAN, with Löwdin's projections of the states", "program": "our DFT code", "known_error": "In our tests on 61 crystals, our DFT code and VASP agreed within 0.05 eV on a centre and 1 point on a share nine times in ten, but another choice of orbitals often changes a share by 10 to 60% of itself, and typically moves a centre by 0.1 eV, or by 0.3 for an early metal's d and 0.7 for a metal's p."}, "notes": ["Our DFT code projects the states on free atoms' orbitals, made orthogonal by Löwdin's method, and our own script averages over energy, so counts and shares are approximate.", "A shell's centre is the mean energy of the middle 80% of its filled states, over all its element's atoms, and its marks are the means around their 10% and 90% points. Its count includes its share of the bonds, so a formally empty shell has one too.", "What a shell has below the lowest energy that is counted, as in the 2s bands of N, O and F, is left out, so its count can be short.", "Energies are from the valence-band top, and states are counted down to −12 eV. A shell may have gaps between its marks, so its centre is a mean and needn't be a level. Weight in a distant band can pull a mark far out, and the centre too.", "The shares of the highest filled and the lowest empty state are means over any states that are degenerate with them. Those within 0.3 eV can differ, since a flatter band nearby can outweigh that state.", "The remaining notes are on the crystal's structure and ground state.", "The gap in r²SCAN is typically 20 to 30% too narrow, by our tests."], "caution": "Some of these results are doubtful; see the notes after them.", "structure": {"cell": {"a": 7.302, "b": 12.73, "c": 9.066, "beta": 119.16}, "sites": [["Na", "4e", 0.1471, 0.1684, 0.4946], ["Na", "4e", 0.2955, 0.5777, 0.9643], ["H", "4e", 0.1951, 0.0935, 0.8221], ["H", "4e", 0.1526, 0.0004, 0.6996], ["Si", "4e", 0.2211, 0.6305, 0.5635], ["Si", "4e", 0.2555, 0.1028, 0.179], ["Si", "4e", 0.3571, 0.696, 0.3103], ["O", "4e", 0.0232, 0.1565, 0.0625], ["O", "4e", 0.1138, 0.0756, 0.7044], ["O", "4e", 0.2054, 0.6172, 0.1699], ["O", "4e", 0.2599, 0.5056, 0.5814], ["O", "4e", 0.2912, 0.6805, 0.7489], ["O", "4e", 0.3217, 0.0869, 0.3701], ["O", "4e", 0.3581, 0.6878, 0.4909], ["O", "4e", 0.3959, 0.1874, 0.1392]], "relaxed_in": "r²SCAN", "starting_structure": "a measured one from the Crystallography Open Database"}, "values": {"filled_shells": {"H 1s": {"electrons_per_atom": 0.4, "centre_eV": -6.11, "lower_mark_eV": -6.7, "upper_mark_eV": -3.5}, "Si 3p": {"electrons_per_atom": 0.9, "centre_eV": -4.59, "lower_mark_eV": -7.3, "upper_mark_eV": -1.5}, "O 2p": {"electrons_per_atom": 5.2, "centre_eV": -2.71, "lower_mark_eV": -6.7, "upper_mark_eV": -0.3}}, "shares_within_0.3_eV_of_the_valence_band_top_percent": {"O 2p": 95, "Si 3p": 3, "the rest": 2}, "shares_within_0.3_eV_of_the_conduction_band_bottom_percent": {"H 1s": 7, "O 2p": 2, "Si 3p": 1, "the rest": 89}, "shares_of_the_highest_filled_state_percent": {"O 2p": 96, "Si 3p": 2, "the rest": 2}, "shares_of_the_lowest_empty_state_percent": {"H 1s": 7, "O 2p": 1, "Si 3p": 1, "the rest": 92}}, "ground_state": {"method": "r²SCAN", "program": "our DFT code", "energy_above_hull_meV_per_atom": 5, "magnetic_order": "none"}, "notes_on_the_results": {"notes": ["The rest of the states lies in shells that aren't named, such as most elements' outer s, or in no orbital, as between the atoms. At the conduction-band bottom it is so large that the named shells are a poor description. Most metals' empty p shells aren't projected on, so their neighbours' counts and shares take in part of that weight."]}, "run_times": {"this_property": ["Our DFT code, r²SCAN single point with density of states (60 atoms, 48 k-points, 280-point k-mesh for the density of states): 2.2 min on 16 vCPUs (AMD EPYC)."]}}